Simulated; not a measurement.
{"formula": "Li2EuGeS4", "space_group": "I-42m", "property": "magnetic order and moments", "units": {"net spin moment": "μB per formula unit", "spin moment of Eu": "μB"}, "notes": ["An atom's calculated moment is the spin within a sphere whose radius is about 0.4 of its shortest bond. That isn't what is measured: in an ionic crystal it leaves out part of the ion's spin, a tenth in one test. So no difference from a measured moment is worked out.", "The measured volume is a single paper's, mostly at room temperature, and other papers' can differ from it by 1 or 2%.", "A ground state's magnetic order is among collinear orders.", "A ground state's net spin moment is of the spins alone.", "A ground state's spin moment of Eu is of the spin within an atomic sphere.", "A hybrid's magnetic order is among a few collinear orders from r²SCAN's search.", "The starting structure is a measured one from the Crystallography Open Database, with 8 atoms in the primitive cell.", "Each ground state has the lowest of a few collinear magnetic orders, which needn't be the real crystal's.", "A method without structure_from relaxed the crystal itself. Its time sums all of its runs on this crystal, with any search of magnetic orders. A method with structure_from starts from that ground state, whose runs its time leaves out, and so does one with relaxed_again_from, which then relaxes the crystal by its own method. Runs on elements and free atoms, which many crystals share, are mostly left out too. Machines differ, so like runs' times can differ severalfold. K-points are counted before symmetry."], "notes_on_several_methods": [{"methods": ["LDA", "AM05", "PBE in VASP 6.6.1", "PBEsol", "optB86b-vdW", "optB88-vdW", "rev-vdW-DF2", "rVV10", "vdW-DF-cx", "vdW-DF2", "vdW-DF3-opt2"], "note": "The ground state's runs didn't search the filling of the open d or f shell, so a state of lower energy, perhaps with a gap, may have been missed."}], "calculated": {"the local density approximation": [{"method": "LDA", "program": "our DFT code", "qualified_as": {"magnetic order": "undecided", "net spin moment": "in its own antiferromagnetic order"}, "values": {"magnetic order": "antiferromagnetic", "net spin moment": 0.0, "spin moment of Eu": 6.75}, "volume_above_measured_percent": -8.4, "vCPU_hours": 1.7, "longest_run": "Our DFT code, LDA single point with band energies (32 atoms, 144 k-points, bands at 63 k-points, spin-polarised): 3.0 min on 16 vCPUs (Intel Xeon)"}], "GGAs": [{"method": "AM05", "program": "VASP 6.6.1", "qualified_as": {"magnetic order": "undecided"}, "values": {"magnetic order": "ferromagnetic", "net spin moment": 6.99, "spin moment of Eu": 6.78}, "volume_above_measured_percent": -3.2}, {"method": "BLYP", "program": "our DFT code", "qualified_as": {"magnetic order": "undecided", "net spin moment": "in its own antiferromagnetic order"}, "values": {"magnetic order": "antiferromagnetic", "net spin moment": 0.0, "spin moment of Eu": 6.84}, "volume_above_measured_percent": 7.4, "vCPU_hours": 0.39, "longest_run": "Our DFT code, BLYP single point with band energies (16 atoms, 108 k-points, bands at 121 k-points, spin-polarised): 24 s on 16 vCPUs (AMD EPYC)"}, {"method": "PBE", "program": "VASP 6.6.1", "qualified_as": {"magnetic order": "undecided"}, "values": {"magnetic order": "ferromagnetic", "net spin moment": 6.99, "spin moment of Eu": 6.8}, "volume_above_measured_percent": 0.9}, {"method": "PBE", "program": "our DFT code", "qualified_as": {"magnetic order": "undecided", "net spin moment": "in its own antiferromagnetic order"}, "values": {"magnetic order": "antiferromagnetic", "net spin moment": 0.0, "spin moment of Eu": 6.82}, "volume_above_measured_percent": 0.9, "vCPU_hours": 0.87, "longest_run": "Our DFT code, PBE single point with band energies (16 atoms, 256 k-points, bands at 134 k-points, spin-polarised): 73 s on 16 vCPUs (Intel Xeon)"}, {"method": "PBEsol", "program": "our DFT code", "qualified_as": {"magnetic order": "undecided", "net spin moment": "in its own antiferromagnetic order"}, "values": {"magnetic order": "antiferromagnetic", "net spin moment": 0.0, "spin moment of Eu": 6.78}, "volume_above_measured_percent": -4.6, "vCPU_hours": 0.96, "longest_run": "Our DFT code, PBEsol single point with band energies (32 atoms, 144 k-points, bands at 59 k-points, spin-polarised): 65 s on 16 vCPUs (AMD EPYC)"}, {"method": "PBEsol", "program": "VASP 6.6.1", "qualified_as": {"magnetic order": "undecided"}, "values": {"magnetic order": "ferromagnetic", "net spin moment": 6.99, "spin moment of Eu": 6.76}, "volume_above_measured_percent": -4.7}, {"method": "revPBE", "program": "our DFT code", "qualified_as": {"magnetic order": "undecided", "net spin moment": "in its own antiferromagnetic order"}, "values": {"magnetic order": "antiferromagnetic", "net spin moment": 0.0, "spin moment of Eu": 6.85}, "volume_above_measured_percent": 4.8, "vCPU_hours": 0.44, "longest_run": "Our DFT code, revPBE single point with band energies (16 atoms, 108 k-points, bands at 134 k-points, spin-polarised): 29 s on 16 vCPUs (AMD EPYC)"}, {"method": "RPBE", "program": "our DFT code", "qualified_as": {"magnetic order": "undecided"}, "values": {"magnetic order": "ferromagnetic", "net spin moment": 7.0, "spin moment of Eu": 6.86}, "volume_above_measured_percent": 6.1, "vCPU_hours": 0.27, "longest_run": "Our DFT code, RPBE single point with band energies (8 atoms, 6×6×6 k-mesh, bands at 27 k-points, spin-polarised): 32 s on 4 vCPUs (AMD EPYC)"}], "GGAs with dispersion forces": [{"method": "BEEF-vdW", "program": "VASP 6.6.1", "qualified_as": {"magnetic order": "undecided"}, "values": {"magnetic order": "ferromagnetic", "net spin moment": 7.0, "spin moment of Eu": 6.87}, "volume_above_measured_percent": 3.2}, {"method": "optB86b-vdW", "program": "VASP 6.6.1", "qualified_as": {"magnetic order": "undecided"}, "values": {"magnetic order": "ferromagnetic", "net spin moment": 6.99, "spin moment of Eu": 6.79}, "volume_above_measured_percent": -2.3}, {"method": "optB88-vdW", "program": "VASP 6.6.1", "qualified_as": {"magnetic order": "undecided"}, "values": {"magnetic order": "ferromagnetic", "net spin moment": 6.99, "spin moment of Eu": 6.8}, "volume_above_measured_percent": -0.7}, {"method": "PBE+D3", "program": "our DFT code", "qualified_as": {"magnetic order": "undecided", "net spin moment": "in its own antiferromagnetic order"}, "values": {"magnetic order": "antiferromagnetic", "net spin moment": 0.0, "spin moment of Eu": 6.78}, "volume_above_measured_percent": -4.6, "vCPU_hours": 0.72, "longest_run": "Our DFT code, PBE+D3 single point with band energies (16 atoms, 288 k-points, bands at 149 k-points, spin-polarised): 72 s on 16 vCPUs (Intel Xeon)"}, {"method": "rev-vdW-DF2", "program": "VASP 6.6.1", "qualified_as": {"magnetic order": "undecided"}, "values": {"magnetic order": "ferromagnetic", "net spin moment": 6.99, "spin moment of Eu": 6.79}, "volume_above_measured_percent": -2.0}, {"method": "revPBE+D3", "program": "our DFT code", "qualified_as": {"magnetic order": "undecided", "net spin moment": "in its own antiferromagnetic order"}, "values": {"magnetic order": "antiferromagnetic", "net spin moment": 0.0, "spin moment of Eu": 6.78}, "volume_above_measured_percent": -6.3, "vCPU_hours": 0.94, "longest_run": "Our DFT code, revPBE+D3 single point (32 atoms, 144 k-points, spin-polarised): 55 s on 16 vCPUs (Intel Xeon)"}, {"method": "rVV10", "program": "VASP 6.6.1", "qualified_as": {"magnetic order": "undecided"}, "values": {"magnetic order": "ferromagnetic", "net spin moment": 6.99, "spin moment of Eu": 6.76}, "volume_above_measured_percent": 0.3}, {"method": "vdW-DF-cx", "program": "VASP 6.6.1", "qualified_as": {"magnetic order": "undecided"}, "values": {"magnetic order": "ferromagnetic", "net spin moment": 6.99, "spin moment of Eu": 6.78}, "volume_above_measured_percent": -3.3}, {"method": "vdW-DF2", "program": "VASP 6.6.1", "qualified_as": {"magnetic order": "undecided"}, "values": {"magnetic order": "ferromagnetic", "net spin moment": 6.99, "spin moment of Eu": 6.81}, "volume_above_measured_percent": 7.5}, {"method": "vdW-DF3-opt2", "program": "VASP 6.6.1", "qualified_as": {"magnetic order": "undecided"}, "values": {"magnetic order": "ferromagnetic", "net spin moment": 6.99, "spin moment of Eu": 6.78}, "volume_above_measured_percent": -2.7}], "meta-GGAs": [{"method": "LAK", "program": "VASP 6.6.1", "qualified_as": {"magnetic order": "undecided"}, "values": {"magnetic order": "ferromagnetic", "net spin moment": 7.0, "spin moment of Eu": 6.89}, "volume_above_measured_percent": 2.9}, {"method": "r²SCAN", "program": "our DFT code", "qualified_as": {"magnetic order": "undecided", "net spin moment": "in its own antiferromagnetic order"}, "values": {"magnetic order": "antiferromagnetic", "net spin moment": 0.0, "spin moment of Eu": 6.87}, "volume_above_measured_percent": -0.3, "vCPU_hours": 0.44, "longest_run": "Our DFT code, r²SCAN single point (16 atoms, 108 k-points, spin-polarised): 52 s on 4 vCPUs (AMD EPYC)"}, {"method": "r²SCAN", "program": "VASP 6.6.1", "qualified_as": {"magnetic order": "undecided"}, "values": {"magnetic order": "ferromagnetic", "net spin moment": 7.0, "spin moment of Eu": 6.85}, "volume_above_measured_percent": -0.4}, {"method": "r²SCAN", "program": "ABINIT 10.8.3", "qualified_as": {"magnetic order": "undecided"}, "values": {"magnetic order": "ferromagnetic", "net spin moment": 7.0, "spin moment of Eu": 6.82}, "volume_above_measured_percent": -0.7}, {"method": "r²SCAN+D3", "program": "our DFT code", "qualified_as": {"magnetic order": "undecided", "net spin moment": "in its own antiferromagnetic order"}, "values": {"magnetic order": "antiferromagnetic", "net spin moment": 0.0, "spin moment of Eu": 6.86}, "volume_above_measured_percent": -2.6, "vCPU_hours": 0.41, "longest_run": "Our DFT code, r²SCAN+D3 single point (16 atoms, 48 k-points, spin-polarised, light settings): 32 s on 4 vCPUs (AMD EPYC)"}, {"method": "r²SCAN+D4", "program": "our DFT code", "qualified_as": {"magnetic order": "undecided", "net spin moment": "in its own antiferromagnetic order"}, "values": {"magnetic order": "antiferromagnetic", "net spin moment": 0.0, "spin moment of Eu": 6.87}, "volume_above_measured_percent": -1.7, "vCPU_hours": 0.41, "longest_run": "Our DFT code, r²SCAN+D4 single point (8 atoms, 256 k-points, spin-polarised): 38 s on 4 vCPUs (AMD EPYC)"}, {"method": "r²SCAN+rVV10", "program": "our DFT code", "qualified_as": {"magnetic order": "undecided", "net spin moment": "in its own antiferromagnetic order"}, "values": {"magnetic order": "antiferromagnetic", "net spin moment": 0.0, "spin moment of Eu": 6.86}, "volume_above_measured_percent": -2.0, "vCPU_hours": 0.43, "longest_run": "Our DFT code, r²SCAN+rVV10 single point with band energies (16 atoms, 128 k-points, bands at 58 k-points, spin-polarised): 28 s on 16 vCPUs (Intel Xeon)"}], "hybrid functionals": [{"method": "B3LYP", "program": "our DFT code", "qualified_as": {"magnetic order": "undecided", "net spin moment": "in its own antiferromagnetic order"}, "values": {"magnetic order": "antiferromagnetic", "net spin moment": 0.0, "spin moment of Eu": 6.92}, "volume_above_measured_percent": 5.6, "vCPU_hours": 3.7, "longest_run": "Our DFT code, B3LYP single point (16 atoms, 32 k-points, spin-polarised): 3.8 min on 16 vCPUs (Intel Xeon)"}, {"method": "HSE06", "program": "our DFT code", "qualified_as": {"magnetic order": "undecided", "net spin moment": "in its own antiferromagnetic order"}, "values": {"magnetic order": "antiferromagnetic", "net spin moment": 0.0, "spin moment of Eu": 6.92}, "volume_above_measured_percent": 0.9, "vCPU_hours": 2.8, "longest_run": "Our DFT code, HSE06 single point (16 atoms, 32 k-points, spin-polarised): 3.8 min on 16 vCPUs (Intel Xeon)"}, {"method": "HSE06+D3", "program": "our DFT code", "qualified_as": {"magnetic order": "undecided", "net spin moment": "in its own antiferromagnetic order"}, "values": {"magnetic order": "antiferromagnetic", "net spin moment": 0.0, "spin moment of Eu": 6.9}, "volume_above_measured_percent": -5.3, "vCPU_hours": 2.8, "longest_run": "Our DFT code, HSE06+D3 relaxation (16 atoms, 32 k-points, spin-polarised, 5 steps): 2.8 min on 16 vCPUs (Intel Xeon)"}, {"method": "HSEsol", "program": "our DFT code", "qualified_as": {"magnetic order": "undecided", "net spin moment": "in its own antiferromagnetic order"}, "values": {"magnetic order": "antiferromagnetic", "net spin moment": 0.0, "spin moment of Eu": 6.91}, "volume_above_measured_percent": -2.7, "vCPU_hours": 6.9, "longest_run": "Our DFT code, HSEsol relaxation (16 atoms, 32 k-points, spin-polarised, 4 steps): 12 min on 16 vCPUs (Intel Xeon)"}, {"method": "PBE0", "program": "our DFT code", "qualified_as": {"magnetic order": "undecided", "net spin moment": "in its own antiferromagnetic order"}, "values": {"magnetic order": "antiferromagnetic", "net spin moment": 0.0, "spin moment of Eu": 6.92}, "volume_above_measured_percent": 0.7, "vCPU_hours": 3.1, "longest_run": "Our DFT code, PBE0 single point (16 atoms, 32 k-points, spin-polarised): 4.3 min on 16 vCPUs (Intel Xeon)"}, {"method": "r²SCAN0", "program": "our DFT code", "qualified_as": {"net spin moment": "in its own antiferromagnetic order"}, "values": {"magnetic order": "antiferromagnetic", "net spin moment": 0.0, "spin moment of Eu": 6.94}, "volume_above_measured_percent": 0.2, "vCPU_hours": 3.2, "longest_run": "Our DFT code, r²SCAN0 single point (16 atoms, 32 k-points, spin-polarised): 3.9 min on 16 vCPUs (Intel Xeon)"}, {"method": "r²SCANh", "program": "our DFT code", "qualified_as": {"net spin moment": "in its own antiferromagnetic order"}, "values": {"magnetic order": "antiferromagnetic", "net spin moment": 0.0, "spin moment of Eu": 6.91}, "volume_above_measured_percent": 0.0, "vCPU_hours": 2.3, "longest_run": "Our DFT code, r²SCANh single point (16 atoms, 32 k-points, spin-polarised): 1.7 min on 16 vCPUs (AMD EPYC)"}]}, "without_a_value": [{"methods": ["SCAN in VASP"], "why": "Our set-up doesn't run it."}, {"methods": ["revTPSS in VASP"], "why": "Our set-up doesn't run it."}, {"methods": ["MS2 in VASP"], "why": "Our set-up doesn't run it."}, {"methods": ["r²SCAN-L in VASP"], "why": "Our set-up doesn't run it."}, {"methods": ["OFR2 in VASP"], "why": "Our set-up doesn't run it."}, {"methods": ["linear response for U and V", "linear response for U and V in r²SCAN"], "why": "Our set-up doesn't run it: Linear response is set up here to give a U to the d shells of Sc to Cu, Y to Ag and Hf to Au, and this crystal has none of those."}]}